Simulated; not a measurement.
{"formula": "Ag2MgNiF6", "space_group": "Fm-3m", "property": "refractive index and optical absorption", "method": {"name": "r²SCAN+U by independent particles, moved to HSE06's gap, without excitons, local fields, phonons or spin–orbit coupling", "program": "dft", "known_error": "We have no test on magnets, and in our tests on 54 other crystals with direct gaps over 1.2 eV, it missed the refractive index measured below the gap by 3% on average."}, "notes": ["In a magnet one shift for all transitions is crude, and those within an ion's own shell, which colour many such crystals, are missing.", "The onsets share the error of HSE06's gap. In our tests on 44 magnetic insulators of 3d metals, HSE06 missed the measured gap, mostly an edge of absorption, by 0.7 eV on average, and was usually too wide.", "The remaining notes are on the crystal's structure and ground state.", "In our tests on five chlorides and bromides, the gap in r²SCAN with a U was up to 1.5 eV too narrow. We have tested no fluoride, whose gap may be several eV too narrow.", "r²SCAN+U can choose the wrong magnetic order, or give one to a crystal that really has none."], "values": {"refractive_index_at_long_wavelengths": 1.62, "electronic_permittivity": 2.62, "refractive_index_at_589_nm": 1.64, "abbe_number": 51, "onset_of_direct_absorption_at_1_per_μm_eV": 4.6, "onset_above_band_gap_eV": 0.92, "onset_of_direct_absorption_at_10_per_μm_eV": 6.08, "direct_absorption_at_589_nm_per_μm": 0, "efficiency_of_an_ideal_solar_cell_0.5_μm_thick_by_direct_absorption_percent": 0.0}, "structure": {"cell": {"a": 7.862}, "sites": [["Ag", "8c", 0.25, 0.25, 0.25], ["Mg", "4a", 0, 0, 0], ["Ni", "4b", 0.5, 0.5, 0.5], ["F", "24e", 0.248, 0, 0]], "relaxed_in": "r²SCAN+U (U = 2.4 eV on Ni)", "starting_structure": "a calculated one from the Alexandria database"}, "ground_state": {"method": "r²SCAN+U", "program": "dft", "energy_above_hull_meV_per_atom": 24, "magnetic_order": "antiferromagnetic"}, "notes_on_the_results": {"notes": ["Every transition is moved up by 1.21 eV, which makes the least direct gap 3.77 eV, as in HSE06. The band gap in HSE06 is 3.68 eV, and without phonons nothing is absorbed between the two.", "The transition across r²SCAN+U's least direct gap is forbidden or nearly so: its Kane energy 2|p|²/m is under 0.01 eV. The first transition at that point whose mean Kane energy is 1 eV or more lies 2.23 eV higher.", "Direct absorption that is under 1 per μm, but can still matter in a thick piece, begins at the least direct gap of 3.77 eV.", "The polarisations' onsets lie close together: their spread, from where one reaches 1 per μm to where all do, is 0.02 eV.", "Up to 11 eV, the mean ε₂, smoothed, has peaks of 1.2 at 7.3 eV, 1.7 at 9.1 eV and 2.4 at 10.8 eV."]}, "run_times": {"this_property": ["HSE06 single point (20 atoms, 32 k-points, spin-polarised): 31 s on 16 vCPUs (AMD EPYC).", "r²SCAN+U single point with independent-particle optics, 2 runs (20 atoms, 216 k-points, spin-polarised): 50 s (1 k-point for the optics, 41 empty bands) and 10 min (65 empty bands) on 16 vCPUs (AMD EPYC).", "Together these used 3.1 vCPU-hours."]}}